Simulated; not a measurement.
{"formula": "Hg3Te2I2", "space_group": "C2/c", "property": "orbital make-up of the electronic states", "method": {"name": "r²SCAN+rVV10, with Löwdin's projections of the states", "program": "our DFT code", "known_error": "In our tests on 61 crystals, our DFT code and VASP agreed within 0.05 eV on a centre and 1 point on a share nine times in ten, but another choice of orbitals often changes a share by 10 to 60% of itself, and typically moves a centre by 0.1 eV, or by 0.3 for an early metal's d and 0.7 for a metal's p."}, "notes": ["Our DFT code projects the states on free atoms' orbitals, made orthogonal by Löwdin's method, and our own script averages over energy, so counts and shares are approximate.", "A shell's centre is the mean energy of the middle 80% of its filled states, over all its element's atoms, and its marks are the means around their 10% and 90% points. Its count includes its share of the bonds, so a formally empty shell has one too.", "Energies are from the valence-band top, and states are counted down to −17 eV. A shell may have gaps between its marks, so its centre is a mean and needn't be a level. Weight in a distant band can pull a mark far out, and the centre too.", "The shares of the highest filled and the lowest empty state are means over any states that are degenerate with them. Those within 0.3 eV can differ, since a flatter band nearby can outweigh that state.", "These states are calculated without spin–orbit coupling, which would split Hg 5d, I 5p and Te 5p.", "The remaining notes are on the crystal's structure and ground state.", "The gap in r²SCAN+rVV10 is typically 20 to 30% too narrow, by our tests.", "With spin–orbit coupling a gap in r²SCAN+rVV10 is usually too narrow, so it needn't be nearer the real one than the gap without."], "caution": "Some of these results are doubtful; see the notes after them.", "structure": {"cell": {"a": 14.306, "b": 9.71, "c": 14.455, "beta": 100.12}, "sites": [["Hg", "4c", 0.25, 0.25, 0], ["Hg", "4e", 0, 0.6771, 0.25], ["Hg", "8f", 0.0253, 0.2756, 0.485], ["Hg", "8f", 0.1243, 0.0112, 0.1736], ["Te", "8f", 0.1426, 0.2647, 0.6541], ["Te", "8f", 0.1441, 0.2827, 0.1357], ["I", "8f", 0.1091, 0.0175, 0.3868], ["I", "8f", 0.1303, 0.4801, 0.3839]], "relaxed_in": "r²SCAN+rVV10", "starting_structure": "a measured one from the Crystallography Open Database"}, "values": {"filled_shells": {"Hg 5d": {"electrons_per_atom": 9.9, "centre_eV": -6.18, "lower_mark_eV": -6.7, "upper_mark_eV": -5.7}, "Te 5s": {"electrons_per_atom": 1.9, "centre_eV": -10.72, "lower_mark_eV": -11.5, "upper_mark_eV": -5.8}, "Te 5p": {"electrons_per_atom": 4.5, "centre_eV": -1.99, "lower_mark_eV": null, "upper_mark_eV": -0.4}, "I 5p": {"electrons_per_atom": 5.7, "centre_eV": -1.16, "lower_mark_eV": -3.5, "upper_mark_eV": -0.2}}, "shares_within_0.3_eV_of_the_valence_band_top_percent": {"I 5p": 63, "Te 5p": 28, "Hg 5d": 4, "the rest": 5}, "shares_within_0.3_eV_of_the_conduction_band_bottom_percent": {"Te 5p": 39, "I 5p": 6, "Te 5s": 2, "Hg 5d": 2, "the rest": 52}, "shares_of_the_highest_filled_state_percent": {"I 5p": 50, "Te 5p": 45, "Hg 5d": 2, "the rest": 2}, "shares_of_the_lowest_empty_state_percent": {"Te 5p": 36, "Te 5s": 5, "I 5p": 4, "Hg 5d": 2, "the rest": 52}}, "ground_state": {"method": "r²SCAN+rVV10", "program": "our DFT code", "energy_above_hull_meV_per_atom": 0, "magnetic_order": "none"}, "notes_on_the_results": {"notes": ["Part of Te 5p lies far down, among the s bands, which pull its lower mark down to −5.3 eV, so that isn't given as a value.", "The rest of the states lies in shells that aren't named, such as most elements' outer s, or in no orbital, as between the atoms. At the conduction-band bottom it is so large that the named shells are a poor description. Most metals' empty p shells aren't projected on, so their neighbours' counts and shares take in part of that weight.", "The remaining notes are on the crystal's structure and ground state.", "The ground state's band edges weren't searched for again with spin–orbit coupling, so its gap with that may be too wide."]}, "run_times": {"this_property": ["Our DFT code, r²SCAN+rVV10 single point with density of states (28 atoms, 48 k-points, 196-point k-mesh for the density of states): 5.3 min on 16 vCPUs (Intel Xeon)."]}}